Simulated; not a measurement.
{"formula": "Zr5Sn3O", "space_group": "P6_3/mcm", "property": "vacancy", "of": {"defect": "Sn vacancy", "charge": 0}, "method": {"name": "r²SCAN supercell, relaxed in a fixed cell", "program": "dft", "known_error": "In 25 pure metals the vacancy's energy was 0.3 eV from the measured one on average and up to 1.1 eV off; no alloy or metallic compound was checked, and of magnetic compounds only two oxides, whose O vacancies were 0.3 and 0.9 eV too high."}, "notes": ["It is in a supercell of 54 atoms that repeats every 10.2 Å.", "In the compound the chemical potential of Sn is at most its element's, and wherever it is lower, the vacancy costs less by as much.", "The values leave out spin–orbit coupling."], "values": {"formation_energy_with_its_atom_put_in_its_element_eV": 3.36, "the_same_with_no_atom_moved_eV": 3.73, "element_as": "grey Sn (space group Fd-3m)", "change_of_net_moment_muB": 0.0}, "structure": {"cell": {"a": 8.449, "c": 5.752}, "sites": [["Zr", "4d", "1/3", "2/3", 0], ["Zr", "6g", 0.2302, 0, 0.25], ["Sn", "6g", 0.5976, 0, 0.25], ["O", "2b", 0, 0, 0]], "relaxed_in": "r²SCAN", "starting_structure": "a calculated one from the Materials Project"}, "ground_state": {"method": "r²SCAN", "program": "dft", "energy_above_hull_meV_per_atom": 13, "magnetic_order": "none"}, "notes_on_the_results": {"notes": ["Relaxing moves the nearest atoms: 9 Zr by between 0.19 Å inwards and 0.09 Å outwards; 2 Sn by 0.04 Å outwards.", "A learned potential (PET-OMat) gave DFT its first guess, and found no other low minimum by pushing the atoms around this vacancy."]}, "run_times": {"this_property": ["The learned potential PET-OMat, relaxations of a supercell with a vacancy (53 atoms, 1 defect position): 37 s on 16 vCPUs (Intel Xeon).", "r²SCAN relaxation in a fixed cell, 2 runs (3×3×3 k-mesh): 76 s (54 atoms, 4 steps) and 83 s (53 atoms, 5 steps) on 16 vCPUs (Intel Xeon).", "r²SCAN single point, 4 runs (53 atoms): from 57 s (3×3×3 k-mesh) to 4.1 min (3×3×3 k-mesh, spin-polarised) on 16 vCPUs (Intel Xeon), summing to 12 min.", "r²SCAN single point, 2 runs (18 atoms): 14 s (81 k-points) and 56 s (384 k-points) on 4 vCPUs (Intel Xeon 6975P-C).", "Together these used 4.1 vCPU-hours.", "Its runs, timed or not, include those on the perfect crystal, but not any shared ones behind its element's energy."]}}